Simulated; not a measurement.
{"formula": "Ti2O", "space_group": "Cmcm", "property": "electric field gradients and quadrupole couplings", "method": {"name": "r²SCAN", "program": "dft", "known_error": "In our tests on 74 crystals, 83 quadrupole couplings of various elements lay typically 10% from the measured ones, and within 25% four times in five, though small ones can be far off."}, "notes": ["The gradients are for atoms at rest. Vzz is the tensor's principal value of largest size. A coupling is the size of eQVzz/h, for the isotope's tabulated quadrupole moment Q (Stone, IAEA, INDC(NDS)-0833, 2021). A site's number counts its element's sites in the structure's order."], "caution": "Some of these results are doubtful; see the notes after them.", "values": {"sites": {"Ti1": {"Vzz_1e21_V_per_m2": -1.56, "asymmetry": 0.07, "Vzz_axis": "along b", "isotope": "49Ti", "quadrupole_coupling_size_MHz": 9.29, "highest_NQR_line_MHz": 1.99}, "Ti2": {"Vzz_1e21_V_per_m2": 5.46, "asymmetry": 0.11, "Vzz_axis": "along c (towards a neighbouring O)", "isotope": "49Ti", "quadrupole_coupling_size_MHz": 32.6, "highest_NQR_line_MHz": 6.98}, "O": {"Vzz_1e21_V_per_m2": -0.76, "asymmetry": 0.82, "isotope": "17O", "quadrupole_coupling_size_MHz": 0.47, "highest_NQR_line_MHz": 0.128}}}, "structure": {"cell": {"a": 2.878, "b": 11.241, "c": 4.443}, "sites": [["Ti", "4c", 0, 0.0551, 0.25], ["Ti", "4c", 0, 0.3274, 0.25], ["O", "4c", 0, 0.6881, 0.25]], "relaxed_in": "r²SCAN", "starting_structure": "a calculated one from the Open Quantum Materials Database"}, "ground_state": {"method": "r²SCAN", "program": "dft", "energy_above_hull_meV_per_atom": 49, "magnetic_order": "none"}, "notes_on_the_results": {"notes": ["At O, a coarser mesh of k-points may change the gradient by up to a quarter, or by 0.04 × 10²¹ V/m² where it is small.", "Where the asymmetry is near 1, Vzz's sign and axis say little.", "The remaining notes are on the crystal's structure and ground state.", "The crystal lies 49 meV per atom above another structure of this formula, one built by analogy with a form of Ti₆O₂N, in space group Pnnm.", "Another structure of this formula, one from the Materials Project in space group P-3m1, lies 42 meV per atom below the crystal."]}, "run_times": {"this_property": ["r²SCAN single point with electric field gradients (6 atoms, 6,048 k-points): 14 s on 16 vCPUs (AMD EPYC).", "r²SCAN single point with electric field gradients (6 atoms, 2,520 k-points): 26 s on 4 vCPUs (AMD EPYC).", "Together these used 5.5 vCPU-minutes."]}}